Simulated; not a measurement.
{"property": "core-level binding energies and their shifts (XPS)", "surface": "amorphous SiO₂ with 4.1 OH per nm²", "species": "iPrOH (isopropanol), adsorbed whole. No atom of it is within bonding distance of the surface. It donates 1 hydrogen bond and accepts 1 hydrogen bond.", "structure_from": "r²SCAN+rVV10 in our DFT code relaxed it, after a search with a learned potential. It's the lowest structure found in which the adsorbate stays whole, and its reactions, which may lead lower, weren't searched for. In that functional it lies at -1.09 eV from the clean slab and the free adsorbate.", "series": ["Core levels after adsorption of water and the alcohols, ROH, on amorphous SiO₂ with 4.1 OH per nm², changing the group R", "Core levels after adsorption of iPrOH on hydroxylated amorphous oxides, changing the oxide", "Core levels after adsorption of iPrOH on hydroxylated SiO₂, changing its form and face", "Core levels after adsorption of iPrOH on the metals, nitrides and oxides that meet in selective deposition, changing the surface", "Core levels after adsorption of iPrOH on amorphous SiO₂, changing how the surface is ended"], "slab": "The slab was cut from a glass that the learned potential PET-MAD-S 1.6 quenched from the melt, and that r²SCAN+rVV10 relaxed to zero stress. Its lower part is held, and the cut bonds there are capped with H or OH. That potential chose which silanols to condense, and annealed the top, and r²SCAN+rVV10 then chose among several forms. Here its cell has 61 O, 29 Si, 20 H and 3 C in all, on 1.45 nm², which makes 0.69 of the added species per nm². This is one patch of 1.5 nm² of one glass, whose sites differ from each other and from other patches'. It has strained small rings, and hollows about 5 Å deep. The clean face is metastable, as a rearranged form of a slab of 101 atoms lies about 1.6 eV lower in r²SCAN+rVV10.", "definition": "A binding energy is the energy that takes one electron out of that atom's core shell, with the other electrons relaxed and the nuclei held, as in the main line of an X-ray photoelectron spectrum (XPS). It counts from the clean face's vacuum level, with the substrate's own lines held where they are on the clean face, as spectra are aligned in practice. A measured spectrum counts from the sample's Fermi level, and so lies several eV lower, so it's the distances between the lines here, the substrate's included, that compare with one. A shift is this line less the other, so that a positive one is a higher binding energy. Its initial-state part is the change in the depth of the shell's Kohn–Sham level without a hole, and its final-state part is the rest, which is negative where the hole is better screened. Satellites, multiplets and vibrations are left out.", "method": "Plane-wave PAW DFT in VASP 6.6.1, in r²SCAN, HSE06 and PBEsol, all on that one structure, with a cutoff of 450 eV, real-space projectors, Gaussian smearing of 0.05 eV, the Γ point, and the Coulomb kernel cut off across the vacuum. The PAW files are O, Si_GW, H and C. Each energy is the difference of two self-consistent total energies, with and without the hole (ΔSCF). The hole is spherical and has no spin, and the rest of the core is frozen. The runs have no spin. The electron leaves the slab. Our own classical correction turns the thin slab, with a hole in every cell, into a thick solid with one hole. It treats the hole as a charge in a layered dielectric (after Komsa and Pasquarello, Phys. Rev. Lett. 110, 095505, 2013), whose permittivity is the slab's own answer to a field in r²SCAN. With a hole the bands' fillings are held, with few or no empty bands, so VASP's warnings of too few bands and of their order are expected. The energy is minimised until a step gains under 3 meV, or for at most 16 steps (twice, if those still gain over 30), in PBEsol from the ground state's orbitals, and then in each other functional from the last one's. That aims at the state which grows out of the ground state, though where the hole pulls an empty level down, electrons can drift into it. Charges are Bader's, from critic2, and count the hole's own. They're only a rough guide to a shift, since a hole makes its atom's basin swell, and the border between two atoms of one element moves easily. So a species' gain of Bader electrons overstates what the hole draws from the slab, most of all where its atom is bonded to the surface. A bond here is a distance within about 0.4 Å of the sum of two covalent radii.", "scale": "The calculation gives only differences, so each functional is made to match one measured line of each element, which no shift depends on: O 1s at 539.9 eV in H2O gas (as given by Ozaki et al., 2016); C 1s at 290.84 eV in CH4 gas (as given by Wang and Chong, 2025); Si 2p3/2 at 107.1 eV in SiH4 gas (our estimate from the 107.3 eV that Ozaki et al., 2016 give for Si 2p, which we take for the doublet's centre).", "known_errors": "Our lab check was on OH, water and small molecules on oxides, half of them on TiO₂. r²SCAN missed 14 measured shifts between two lines of one element in one sample by 0.30 eV on average, or 11% of their mean size (HSE06 by 0.31 eV and PBEsol by 0.29 eV), and by 1.1 at most, and had the right sign in 14 of the 14 of 0.2 eV or more. It missed 4 distances between lines of unlike elements by 0.34 eV on average, or 0.16% (HSE06 by 0.26 eV and PBEsol by 0.53 eV), and by 0.5 at most. That met our own marks. It had no case like this one, with such a species on this sort of substrate, so these values' errors may be larger. On the molecules by which we chose the PAW files, r²SCAN's shifts differed on average from those of all-electron PySCF, whose whole core relaxes, by 0.03 eV for O (2%; 8 molecules; 0.05 eV in the final-state part alone), 0.05 eV for C (1%; 10 molecules; 0.03 eV in the final-state part alone) and 0.18 eV for Si (7%; 6 molecules; 0.11 eV in the final-state part alone). In tests on a few insulators and semiconductors, a line moved by 0.03 eV on average and 0.16 at most with the holes twice as far apart, at the same coverage (21 holes, in PBEsol); by 0.03 eV on average and 0.10 at most with a thicker slab (9 holes, in PBEsol); by 0.01 eV on average and 0.08 at most with a finer k-mesh (15 holes, in PBEsol); by 0.03 eV on average and 0.13 at most with a cutoff of 600 eV and exact projectors (9 holes, in r²SCAN). Between our thin slabs of one compound, the distance of the substrate's own lines from each other varies by up to about 0.4 eV (0.7 in SrTiO₃). No shift of a surface species from a free molecule was checked against measurements, and such a one also has the error of the face's vacuum level. The lines are for this coverage, and include the field of the species in the other cells. In three PBEsol tests outside metals, a quarter of the coverage moved a line by 0.14 to 0.37 eV, or 14 to 27% of the species' change to the vacuum level. A line also depends on its structure: bonds 0.02 Å shorter moved one molecule's Hf 4f by 0.22 eV.", "substrate": {"about": "Its own lines are of a hole on one atom near the clean slab's middle, which is only 5 Å under its outermost atoms, moved by their initial-state shifts to the mean of that element's atoms there.", "binding_energy_eV": {"Si 2p3/2": {"r²SCAN": 108.86, "HSE06": 108.91, "PBEsol": 108.59}, "O 1s": {"r²SCAN": 538.2, "HSE06": 538.17, "PBEsol": 538.16}}, "standard_deviation_of_those_atoms'_levels_in_r²SCAN_eV": {"Si": 0.18, "O": 0.16}, "electronic_permittivity_in_the_slab's_middle_in_r²SCAN": 2.3, "change_of_the_vacuum_level_from_the_clean_face's_in_r²SCAN_eV": -0.14}, "lines": [{"line": "O 1s", "atom": "O1", "which_is": "O in iPrOH (which has no bond to the surface), bonded to H and C", "atoms_like_it_with_itself": 1, "bond_lengths_ang": {"H": [0.97], "C": [1.45]}, "hydrogen_bonds": ["accepted from O, 1.59 Å from the H", "donated to O, 1.90 Å from the H"], "height_over_the_clean_face's_outermost_heavy_atom_ang": -0.7, "binding_energy_eV": {"r²SCAN": 538.3, "HSE06": 538.29, "PBEsol": 538.32}, "shifts": [{"from": "the substrate's own line", "eV": {"r²SCAN": 0.1, "HSE06": 0.12, "PBEsol": 0.15}, "initial-state_part_in_r²SCAN_eV": -0.16, "final-state_part_in_r²SCAN_eV": 0.26}, {"from": "free iPrOH's O bonded to H and C", "eV": {"r²SCAN": -0.2, "HSE06": -0.21, "PBEsol": -0.25}, "initial-state_part_in_r²SCAN_eV": 0.95, "final-state_part_in_r²SCAN_eV": -1.15}], "in_r²SCAN": {"bader_charge_without_and_with_the_hole_e": [-1.24, -0.75], "species'_gain_of_bader_electrons_with_the_hole": 0.12, "correction_for_the_hole's_images_already_included_eV": 2.29}}, {"line": "C 1s", "atom": "C2", "which_is": "C in iPrOH (which has no bond to the surface), bonded to H, O and 2 C", "atoms_like_it_with_itself": 1, "bond_lengths_ang": {"H": [1.1], "O": [1.45], "C": [1.51, 1.52]}, "height_over_the_clean_face's_outermost_heavy_atom_ang": 0.1, "binding_energy_eV": {"r²SCAN": 292.06, "HSE06": 292.11, "PBEsol": 292.05}, "shifts": [{"from": "free iPrOH's C bonded to H, O and 2 C", "eV": {"r²SCAN": -0.19, "HSE06": -0.19, "PBEsol": -0.26}, "initial-state_part_in_r²SCAN_eV": 0.58, "final-state_part_in_r²SCAN_eV": -0.77}], "in_r²SCAN": {"bader_charge_without_and_with_the_hole_e": [0.51, -0.58], "species'_gain_of_bader_electrons_with_the_hole": 0.07, "correction_for_the_hole's_images_already_included_eV": 2.34}}, {"line": "C 1s", "atom": "C3", "which_is": "C in iPrOH (which has no bond to the surface), bonded to 3 H and C", "atoms_like_it_with_itself": 2, "bond_lengths_ang": {"H": [1.09, 1.09, 1.09], "C": [1.52]}, "height_over_the_clean_face's_outermost_heavy_atom_ang": -0.5, "binding_energy_eV": {"r²SCAN": 290.12, "HSE06": 290.13, "PBEsol": 290.08}, "shifts": [{"from": "free iPrOH's C bonded to 3 H and C (the one at 290.73 eV in r²SCAN, 1.52 Å from its heavy neighbour)", "eV": {"PBEsol": -0.68}, "initial-state_part_in_r²SCAN_eV": 0.23, "final-state_part_in_r²SCAN_eV": -0.84}], "in_r²SCAN": {"bader_charge_without_and_with_the_hole_e": [0.0, -1.12], "species'_gain_of_bader_electrons_with_the_hole": 0.06, "correction_for_the_hole's_images_already_included_eV": 2.3}}], "agreement_of_the_functionals": {"shifts_whose_sign_they_agree_on": 3, "shifts_whose_sign_they_disagree_on": 0, "other_shifts_within_0.1_eV_of_zero_in_one_or_more": 1, "their_mean_span": "0.06 eV, or 22% of the shifts' mean size"}, "clean_face's_top_atoms'_binding_energies_in_r²SCAN_eV": ["O bonded to H and Si, 0.0 Å deep: 537.80", "O bonded to H and Si, 0.4 Å deep: 538.92", "O bonded to 2 Si, 2.8 Å deep: 538.15"], "structure": {"about": "In Å, with z along the outward normal. The atoms with lines are numbered, and the rest of the species and the slab's nearest atoms follow.", "cell_ang": [[12.048, 0.0, 0.0], [-0.184, 12.041, 0.0], [0.0, 0.0, 22.0]], "atoms": ["O1 0.00 0.00 0.00", "C2 1.24 -0.07 0.75", "C3 2.10 -1.20 0.21", "C 1.91 1.28 0.62", "H 2.18 1.47 -0.42", "H 1.25 2.08 0.98", "H 2.82 1.30 1.22", "H 0.99 -0.26 1.80", "H 1.58 -2.16 0.27", "H 2.36 -1.01 -0.83", "H 3.02 -1.28 0.79", "H -0.46 -0.85 0.09", "H -1.02 1.20 0.24", "O -1.56 -2.39 0.24", "H -1.71 -2.88 1.05", "O -1.70 1.94 0.32", "O 1.16 -1.43 -3.27", "O 0.94 1.24 -2.88", "O -2.11 -1.52 -2.09", "O 1.19 3.83 -1.79", "Si -2.55 -2.65 -1.04", "O 2.16 -3.77 -2.22", "O 5.44 -2.62 -0.53", "O -0.63 4.39 -0.07", "Si 0.40 2.78 -2.75", "Si 1.22 -3.07 -3.35", "Si -1.63 3.22 -0.65", "O 6.50 -0.57 0.69", "O 3.96 -4.70 -0.55"]}, "run_times": ["the ground state of a slab in VASP, in PBEsol and then r²SCAN and then HSE06, with its answer to a field (113 atoms): 968 s on 16 vCPUs (AMD EPYC).", "a core hole of a slab in VASP, in PBEsol and then r²SCAN and then HSE06, 3 runs (113 atoms): 478 to 645 s each on 16 vCPUs (AMD EPYC, Intel Xeon)."]}